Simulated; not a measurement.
{"formula": "Zn2Ti3O8", "space_group": "C2/m", "property": "dielectric response", "method": {"name": "r²SCAN perturbation theory, at 0 K", "program": "dft", "known_error": "In our tests against measurements, in r²SCAN, electronic permittivities over 5, in transition metals' compounds, were typically 16% too high (12 crystals), and static ones over 40 were from 6 to 130% too high, the largest worst (8, mostly measured at room temperature)."}, "notes": ["The indices and the reflectance, at normal incidence, hold well below the gap and above the vibrations, and the polarisability is by Clausius and Mossotti's relation. A single permittivity is a mean over directions, and the single index and the reflectance follow from the mean electronic permittivity. The principal indices are listed lowest first, and the birefringence is their spread.", "Tensors have x along a and y in the plane of a and b, and a Born tensor is that of the atom at its site's listed position, with a row for each direction of the field. An element's sites are numbered in the structure's order.", "The listed frequencies are harmonic, at Γ and transverse, with each degenerate set given once. Stability away from Γ wasn't calculated.", "The remaining notes are on the crystal's structure and ground state.", "The gap in r²SCAN is typically 20 to 30% too narrow, by our tests."], "structure": {"cell": {"a": 10.193, "b": 5.997, "c": 5.074, "beta": 111.5}, "sites": [["Zn", "4i", 0.3157, 0, 0.846], ["Ti", "2a", 0, 0, 0], ["Ti", "4h", 0, 0.2661, 0.5], ["O", "4i", 0.1112, 0, 0.7495], ["O", "4i", 0.3898, 0, 0.2744], ["O", "8j", 0.1062, 0.2319, 0.2573]], "relaxed_in": "r²SCAN", "starting_structure": "a calculated one from the Alexandria database"}, "values": {"static_permittivity": 60.8, "electronic_permittivity": 5.14, "ionic_permittivity": 55.7, "refractive_index": 2.27, "principal_refractive_indices": [2.004, 2.375, 2.401], "birefringence": 0.397, "reflectance_below_the_gap": 0.15, "electronic_polarisability_Å3_per_formula_unit": 20.0, "static_permittivity_tensor": [[25.5, 0, -40.3], [0, 38.5, 0], [-40.3, 0, 119]], "electronic_permittivity_tensor": [[4.35, 0, -0.68], [0, 5.64, 0], [-0.68, 0, 5.43]], "born_charges_e": [{"site": "Zn", "mean": 2.43, "tensor": [[2.76, 0, 0.17], [0, 2.22, 0], [0.07, 0, 2.31]]}, {"site": "Ti1", "mean": 5.63, "tensor": [[3.24, 0, -1.72], [0, 6.45, 0], [-0.04, 0, 7.22]]}, {"site": "Ti2", "mean": 5.04, "tensor": [[3.73, 0, -1.08], [0, 6.2, 0], [-1.81, 0, 5.19]]}, {"site": "O1", "mean": -2.65, "tensor": [[-2.58, 0, 0.34], [0, -2.73, 0], [0.27, 0, -2.64]]}, {"site": "O2", "mean": -2.41, "tensor": [[-1.19, 0, -0.31], [0, -3.54, 0], [-0.38, 0, -2.5]]}, {"site": "O3", "mean": -2.61, "tensor": [[-2.17, -0.21, 0.87], [-0.29, -2.68, -1.04], [0.93, -0.9, -2.99]]}], "infrared_active_frequencies_cm-1": [69, 155, 165, 204, 215, 258, 294, 348, 361, 370, 443, 445, 467, 536, 542, 593, 650, 668], "permittivity_that_each_adds": [27.6, 1.26, 1.87, 13.4, 0.2, 6.87, 1.94, 0.34, 0.4, 0.0, 0.11, 0.35, 0.13, 0.1, 0.79, 0.25, 0.03, 0.04], "other_optical_frequencies_cm-1": [80, 135, 152, 191, 211, 290, 339, 381, 411, 417, 435, 453, 477, 534, 584, 584, 684, 716], "highest_polar_longitudinal_frequency_cm-1": 751}, "ground_state": {"method": "r²SCAN", "program": "dft", "energy_above_hull_meV_per_atom": 47, "magnetic_order": "none"}, "notes_on_the_results": {"notes": ["Of the 55.7 that the ions add to the mean permittivity, 27.6 comes from the vibration at 69 cm⁻¹ (kinetic energy 90% Ti), 13.4 from that at 204 cm⁻¹ (67% O and 24% Ti) and 6.87 from that at 258 cm⁻¹ (64% O, 22% Zn and 13% Ti). The polar vibrations' mean frequency, weighted by what each adds and taken over inverse squares, is 94 cm⁻¹.", "The lowest optical vibration's kinetic energy is 90% Ti, and the highest one's 97% O.", "The structure's symmetry forbids piezoelectricity.", "The remaining notes are on the crystal's structure and ground state.", "The crystal lies 47 meV per atom above another structure of this formula, one from the Materials Project in space group P4_332."]}, "run_times": {"this_property": ["r²SCAN DFPT Γ-point phonons, permittivity and Born charges with their ground state (13 atoms, 120 k-points, further k-points of its own for the field's response): 30 s on 16 vCPUs (AMD EPYC).", "r²SCAN DFPT Γ-point phonons with their ground state (13 atoms, 432 k-points): 78 s on 16 vCPUs (AMD EPYC).", "Together these used 29 vCPU-minutes."]}}